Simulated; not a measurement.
{"formula": "Rb2UI6", "space_group": "P2_1/c", "property": "orbital make-up of the electronic states", "method": {"name": "r²SCAN+U (U = 1 eV on uranium), with Löwdin's projections of the states", "program": "dft", "known_error": "We haven't tested it with a U on an f shell, and without a U another choice of orbitals often changes a share by 10 to 60% of itself, and typically moves a centre by 0.1 eV, or by 0.3 for an early metal's d and 0.7 for a metal's p."}, "notes": ["The DFT code projects the states on free atoms' orbitals, made orthogonal by Löwdin's method, and our own script averages over energy, so counts and shares are approximate.", "A shell's centre is the mean energy of the middle 80% of its filled states, over all its element's atoms, and its marks are the means around their 10% and 90% points. Its count includes its share of the bonds, so a formally empty shell has one too.", "Energies are from the valence-band top, and states are counted down to −12 eV, or −17 for Rb 4p, U 6d and I 5p. A shell may have gaps between its marks, so its centre is a mean and needn't be a level. Weight in a distant band can pull a mark far out, and the centre too.", "The U lowers the filled states of the shell that it acts on and raises the empty ones, so these figures depend on its size.", "In reality the 5f states of U are much changed by spin–orbit coupling and by correlation, which are left out, so their figures are only a rough guide.", "The shares of the highest filled and the lowest empty state are means over any states that are degenerate with them. Those within 0.3 eV can differ, since a flatter band nearby can outweigh that state.", "The rest of the states lies in shells that aren't named, such as most elements' outer s, or in no orbital, as between the atoms. Most metals' empty p shells aren't projected on, so their neighbours' counts and shares take in part of that weight.", "The d shell of U is wide enough to take in part of the neighbours' states, so its weight in the filled states can be too high.", "These states are calculated without spin–orbit coupling, which would split I 5p and Rb 4p.", "The remaining notes are on the crystal's structure and ground state.", "The ground state's moments on uranium are the spins alone, without the orbital moments that spin–orbit coupling brings. The real moments on uranium, and their order, may be quite different, or they may vanish.", "In our tests on UO₂, CeO₂ and CeF₃, the gap in r²SCAN+U was about 1 to 3 eV too narrow (against the measured gaps in Chen and Kaltsoyannis, J. Phys. Chem. C 126, 11426, 2022; Lukens et al., Chemical Science, 2023; and Itoh et al., Journal of Luminescence, 2009).", "With spin–orbit coupling a gap in r²SCAN+U is usually too narrow, so it needn't be nearer the real one than the gap without.", "r²SCAN+U can choose the wrong magnetic order, or give one to a crystal that really has none."], "caution": "The crystal's structure or ground state is in some doubt; see the notes after the results.", "values": {"filled_shells": {"Rb 4p": {"electrons_per_atom": 6.0, "centre_eV": -9.99, "lower_mark_eV": -10.0, "upper_mark_eV": -9.9}, "U 6d": {"electrons_per_atom": 2.4, "centre_eV": null, "lower_mark_eV": null, "upper_mark_eV": -1.4}, "U 5f": {"electrons_per_atom": 2.8, "centre_eV": -0.63, "lower_mark_eV": -1.3, "upper_mark_eV": 0.0}, "I 5p": {"electrons_per_atom": 5.4, "centre_eV": -1.18, "lower_mark_eV": -2.1, "upper_mark_eV": -0.4}}, "shares_within_0.3_eV_of_the_valence_band_top_percent": {"I 5p": 66, "U 5f": 32, "the rest": 1}, "shares_within_0.3_eV_of_the_conduction_band_bottom_percent": {"U 5f": 82, "I 5p": 17, "the rest": 1}, "shares_of_the_highest_filled_state_percent": {"I 5p": 53, "U 5f": 46, "the rest": 1}, "shares_of_the_lowest_empty_state_percent": {"U 5f": 83, "I 5p": 16, "the rest": 1}}, "structure": {"cell": {"a": 8.202, "b": 9.035, "c": 14.119, "beta": 124.45}, "sites": [["Rb", "4e", 0.2775, 0.0859, 0.7474], ["U", "2a", 0, 0, 0], ["I", "4e", 0.1696, 0.0153, 0.2529], ["I", "4e", 0.2209, 0.7119, 0.0392], ["I", "4e", 0.348, 0.1821, 0.0437]], "relaxed_in": "r²SCAN+U (U = 1 eV on uranium)", "starting_structure": "a calculated one from the Alexandria database"}, "ground_state": {"method": "r²SCAN+U", "program": "dft", "energy_above_hull_meV_per_atom": 0, "magnetic_order": "antiferromagnetic", "kind_of_order_is_decided_in_this_method": false}, "notes_on_the_results": {"notes": ["Part of U 6d lies far down, among the s bands, which pull its lower mark down to −11.4 eV, and can pull its centre too, which comes out at −2.89 eV, so neither is given as a value.", "The highest energy at which Rb 4p holds most of the states is −9.89 eV, and the next band begins 7.10 eV above that.", "The remaining notes are on the crystal's structure and ground state.", "The magnetic order is undecided, since the lowest states are too close to rank with confidence. The spins lie 8.2 Å or more apart and hardly couple, so they would be paramagnetic at all but the lowest temperatures.", "The gap depends on the order: in r²SCAN+U and on the same k-points, another state, with a net moment of 2.0 μB per formula unit, has a gap that is 0.07 eV narrower.", "The electrons with a U may settle in several states, and this is the lowest that a search found in this cell.", "The ground state's band edges weren't searched for again with spin–orbit coupling, so its gap with that may be too wide."]}, "run_times": {"this_property": ["r²SCAN+U single point with density of states (18 atoms, 3×3×3 k-mesh, 210-point k-mesh for the density of states, spin-polarised): 11 min on 16 vCPUs (Intel Xeon)."]}}